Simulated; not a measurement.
{"material": "Tl(0001) on Ti₅Si₃(10−10) (Mn₅Si₃ structure)", "family": "metal films on silicides and a germanide", "design": {"metal": "Tl(0001)", "substrate": "Ti5Si3(10-10)"}, "interface": "Tl(0001) on Ti₅Si₃(10−10) (Mn₅Si₃ structure)", "metal_structure": "hcp", "model": "A clean film on a clean face, at 0 K. It is strained to a common cell with at least six of its atoms to a layer, and never to a smaller one or a multiple of that, even where the two lattices match, so it usually meets the face at many different sites. The work of adhesion is the work to part them, or twice the metal's surface energy if that is less. The contact angle follows from it by the Young–Dupré equation.", "method": "r²SCAN+rVV10 with PAW at 450 eV, in the DFT code. The learned potential PET-MAD searched for the face's reconstruction and the film's placing, and DFT relaxed the lowest that it found, with the ceramic's lower half held and the film's outer layers rigid. There is no dipole correction. Each material's crystal and surface energy, and an insulator's band edges, were calculated once beforehand, and aren't among this design's timed runs.", "check_against_measurements": {"summary": "No measurement of wetting was found for these crystals, so the values are unchecked. On insulating oxides and halides, the same method's changes were 0.73 J/m² off, against 0.84 for predicting none.", "properties": {}}, "work_of_adhesion_J_per_m2": 0.94, "work_to_part_J_per_m2": 1.42, "work_to_part_before_sides_relax_J_per_m2": 1.58, "work_to_part_by_PET_MAD_J_per_m2": 1.21, "given_back_as_sides_relax_J_per_m2": {"film": 0.12, "ceramic": 0.04}, "contact_angle_degrees": 0, "metal_surface_energy_J_per_m2": 0.47, "ceramic_surface_energy_mean_of_both_faces_J_per_m2": 2.5, "first_layer_above_highest_ceramic_atom_angstrom": 2.31, "first_layer_to_nearest_ceramic_atom": {"Tl–Si": {"least_angstrom": 2.79, "mean_angstrom": 3.01, "film_atoms": 11, "film_atoms_near_the_least": 9, "near_means_within_angstrom": 0.35}, "Tl–Ti": {"least_angstrom": 2.93, "mean_angstrom": 3.09, "film_atoms": 11, "film_atoms_near_the_least": 10, "near_means_within_angstrom": 0.35}}, "in_the_top_angstrom_of_a_cell_of_the_bare_face": "2 Si and 4 Ti", "area_angstrom2": 113.7, "film_principal_strains": [0.0084, -0.0276], "angle_as_laid_between_film_shortest_in_plane_bond_and_face_shortest_repeat_degrees": 22.6, "k_mesh": [3, 2, 1], "crystals": ["Ti₅Si₃ is indexed in P63/mcm, with a = 7.432 Å, c = 5.100 Å, as DFT relaxed it. It started from the Crystallography Open Database's entry 1541130, which PET-MAD relaxed first."], "structure_relaxed_by_PET_MAD": {"cell_angstrom": [[-7.432, 5.1, 0.0], [-7.432, -10.201, 0.0], [0.0, 0.0, 33.407]], "elements": ["Si", "Si", "Si", "Si", "Si", "Si", "Ti", "Ti", "Ti", "Ti", "Ti", "Ti", "Ti", "Ti", "Ti", "Ti", "Ti", "Ti", "Si", "Si", "Si", "Ti", "Ti", "Ti", "Ti", "Ti", "Ti", "Si", "Si", "Si", "Ti", "Ti", "Ti", "Ti", "Ti", "Ti", "Ti", "Ti", "Ti", "Ti", "Ti", "Ti", "Si", "Si", "Si", "Si", "Si", "Si", "Si", "Si", "Si", "Si", "Si", "Si", "Ti", "Ti", "Ti", "Ti", "Ti", "Ti", "Ti", "Ti", "Ti", "Ti", "Ti", "Ti", "Si", "Si", "Si", "Ti", "Ti", "Ti", "Ti", "Ti", "Ti", "Si", "Si", "Si", "Ti", "Ti", "Ti", "Ti", "Ti", "Ti", "Ti", "Ti", "Ti", "Ti", "Ti", "Ti", "Si", "Si", "Si", "Si", "Si", "Si", "Tl", "Tl", "Tl", "Tl", "Tl", "Tl", "Tl", "Tl", "Tl", "Tl", "Tl", "Tl", "Tl", "Tl", "Tl", "Tl", "Tl", "Tl", "Tl", "Tl", "Tl", "Tl", "Tl", "Tl", "Tl", "Tl", "Tl", "Tl", "Tl", "Tl", "Tl", "Tl", "Tl", "Tl", "Tl", "Tl", "Tl", "Tl", "Tl", "Tl", "Tl", "Tl", "Tl", "Tl"], "positions_angstrom": [[-13.401, -3.827, 5.5], [-5.969, 1.273, 5.5], [-5.969, -3.827, 5.5], [-8.896, -1.276, 5.5], [-8.896, -6.376, 5.5], [-1.464, -1.276, 5.5], [-11.148, -5.102, 5.896], [-3.716, -0.001, 5.896], [-11.148, -0.001, 5.896], [-11.15, -2.551, 5.88], [-3.718, 2.549, 5.88], [-3.718, -2.551, 5.88], [-6.492, -6.379, 6.388], [-6.492, 3.821, 6.388], [-6.492, -1.279, 6.388], [-8.374, -3.824, 6.388], [-8.374, -8.924, 6.388], [-8.374, 1.277, 6.388], [-11.969, -1.28, 8.013], [-11.969, -6.38, 8.013], [-4.537, -1.28, 8.013], [-13.01, -3.828, 8.05], [-5.578, 1.273, 8.05], [-5.578, -3.828, 8.05], [-9.289, -1.273, 8.05], [-9.289, -6.374, 8.05], [-1.857, -1.273, 8.05], [-10.329, -3.822, 8.013], [-2.897, 1.278, 8.013], [-2.897, -3.822, 8.013], [-8.357, -3.824, 9.636], [-8.357, -8.924, 9.636], [-8.357, 1.276, 9.636], [-6.508, -6.376, 9.636], [-6.508, 3.825, 9.636], [-6.508, -1.275, 9.636], [-11.148, -5.1, 10.157], [-3.716, -0.0, 10.157], [-3.716, -5.1, 10.157], [-11.148, -2.55, 10.16], [-3.716, 2.55, 10.16], [-3.716, -2.55, 10.16], [-8.889, -1.275, 10.553], [-8.889, -6.375, 10.553], [-1.457, -1.275, 10.553], [-13.406, -3.825, 10.553], [-5.974, 1.275, 10.553], [-5.974, -3.825, 10.553], [-9.696, -3.825, 11.932], [-2.264, 1.275, 11.934], [-9.696, 1.276, 11.933], [-5.166, -6.374, 11.935], [-12.598, -6.372, 11.936], [-5.166, -1.272, 11.934], [-7.426, -5.099, 12.334], [0.0, 0.0, 12.34], [-7.435, -0.0, 12.336], [-7.429, -2.551, 12.344], [-7.427, -7.653, 12.33], [-7.432, 2.553, 12.332], [-10.213, -1.282, 12.875], [-10.202, -6.38, 12.875], [-2.772, -1.273, 12.882], [-12.088, -3.829, 12.878], [-4.656, 1.279, 12.873], [-4.645, -3.821, 12.872], [-8.233, -1.274, 14.509], [-8.186, -6.393, 14.496], [-8.198, 3.817, 14.518], [-9.298, -3.827, 14.443], [-1.882, 1.265, 14.454], [-9.335, 1.263, 14.451], [-5.52, -6.372, 14.453], [-12.979, -6.373, 14.454], [-5.554, -1.282, 14.445], [-6.662, -8.92, 14.516], [-6.664, 1.288, 14.497], [-6.619, -3.835, 14.509], [-12.106, -3.825, 16.061], [-4.669, 1.284, 16.038], [-4.701, -3.818, 16.187], [-10.145, -1.288, 16.191], [-10.183, -6.389, 16.025], [-2.735, -1.28, 16.088], [-7.446, -5.102, 16.678], [0.011, -0.002, 16.751], [-7.402, -0.008, 16.673], [-7.423, -2.555, 16.677], [-7.447, -7.651, 16.741], [-7.397, 2.548, 16.74], [-5.165, -6.394, 16.952], [-12.554, -6.37, 16.945], [-5.134, -1.246, 16.926], [-9.716, -3.863, 16.924], [-2.292, 1.274, 16.95], [-9.678, 1.288, 16.948], [-12.4, -3.483, 19.085], [-15.706, -3.756, 19.578], [-17.265, -6.786, 19.113], [-11.12, -0.037, 19.184], [-17.651, -1.044, 19.049], [-19.432, -4.171, 19.08], [-20.639, -7.687, 19.389], [-14.4, -0.623, 19.555], [-13.941, -6.529, 19.593], [-22.703, -4.548, 19.549], [-16.462, 2.504, 19.403], [-11.774, -1.74, 22.062], [-15.13, -2.204, 22.399], [-16.529, -5.428, 22.276], [-17.819, -8.617, 22.078], [-17.129, 0.583, 22.113], [-18.503, -2.619, 22.07], [-19.888, -5.843, 22.112], [-13.76, 1.057, 22.384], [-20.484, 0.169, 22.28], [-21.901, -3.09, 22.399], [-23.27, -6.349, 22.388], [-13.471, -3.167, 25.149], [-16.849, -3.631, 25.149], [-18.201, -6.876, 25.149], [-12.12, 0.078, 25.149], [-18.876, -0.849, 25.149], [-20.228, -4.094, 25.149], [-21.579, -7.34, 25.149], [-15.498, -0.385, 25.149], [-14.823, -6.413, 25.149], [-23.606, -4.558, 25.149], [-17.525, 2.397, 25.149], [-11.895, -1.931, 27.907], [-15.273, -2.394, 27.907], [-16.624, -5.64, 27.907], [-17.976, -8.886, 27.907], [-17.3, 0.388, 27.907], [-18.651, -2.858, 27.907], [-20.002, -6.104, 27.907], [-13.922, 0.851, 27.907], [-20.678, -0.076, 27.907], [-22.029, -3.322, 27.907], [-23.38, -6.567, 27.907]]}, "structure_relaxed_by_DFT": {"cell_angstrom": [[-7.432, 5.1, 0.0], [-7.432, -10.201, 0.0], [0.0, 0.0, 33.407]], "elements": ["Si", "Si", "Si", "Si", "Si", "Si", "Ti", "Ti", "Ti", "Ti", "Ti", "Ti", "Ti", "Ti", "Ti", "Ti", "Ti", "Ti", "Si", "Si", "Si", "Ti", "Ti", "Ti", "Ti", "Ti", "Ti", "Si", "Si", "Si", "Ti", "Ti", "Ti", "Ti", "Ti", "Ti", "Ti", "Ti", "Ti", "Ti", "Ti", "Ti", "Si", "Si", "Si", "Si", "Si", "Si", "Si", "Si", "Si", "Si", "Si", "Si", "Ti", "Ti", "Ti", "Ti", "Ti", "Ti", "Ti", "Ti", "Ti", "Ti", "Ti", "Ti", "Si", "Si", "Si", "Ti", "Ti", "Ti", "Ti", "Ti", "Ti", "Si", "Si", "Si", "Ti", "Ti", "Ti", "Ti", "Ti", "Ti", "Ti", "Ti", "Ti", "Ti", "Ti", "Ti", "Si", "Si", "Si", "Si", "Si", "Si", "Tl", "Tl", "Tl", "Tl", "Tl", "Tl", "Tl", "Tl", "Tl", "Tl", "Tl", "Tl", "Tl", "Tl", "Tl", "Tl", "Tl", "Tl", "Tl", "Tl", "Tl", "Tl", "Tl", "Tl", "Tl", "Tl", "Tl", "Tl", "Tl", "Tl", "Tl", "Tl", "Tl", "Tl", "Tl", "Tl", "Tl", "Tl", "Tl", "Tl", "Tl", "Tl", "Tl", "Tl"], "positions_angstrom": [[-13.401, -3.827, 5.5], [-5.969, 1.273, 5.5], [-5.969, -3.827, 5.5], [-8.896, -1.276, 5.5], [-8.896, -6.376, 5.5], [-1.464, -1.276, 5.5], [-11.148, -5.102, 5.896], [-3.716, -0.001, 5.896], [-11.148, -0.001, 5.896], [-11.15, -2.551, 5.88], [-3.718, 2.549, 5.88], [-3.718, -2.551, 5.88], [-6.492, -6.379, 6.388], [-6.492, 3.821, 6.388], [-6.492, -1.279, 6.388], [-8.374, -3.824, 6.388], [-8.374, -8.924, 6.388], [-8.374, 1.277, 6.388], [-11.969, -1.28, 8.013], [-11.969, -6.38, 8.013], [-4.537, -1.28, 8.013], [-13.01, -3.828, 8.05], [-5.578, 1.273, 8.05], [-5.578, -3.828, 8.05], [-9.289, -1.273, 8.05], [-9.289, -6.374, 8.05], [-1.857, -1.273, 8.05], [-10.329, -3.822, 8.013], [-2.897, 1.278, 8.013], [-2.897, -3.822, 8.013], [-8.357, -3.824, 9.636], [-8.357, -8.924, 9.636], [-8.357, 1.276, 9.636], [-6.508, -6.376, 9.636], [-6.508, 3.825, 9.636], [-6.508, -1.275, 9.636], [-11.148, -5.1, 10.157], [-3.716, -0.0, 10.157], [-3.716, -5.1, 10.157], [-11.148, -2.55, 10.16], [-3.716, 2.55, 10.16], [-3.716, -2.55, 10.16], [-8.889, -1.275, 10.553], [-8.889, -6.375, 10.553], [-1.457, -1.275, 10.553], [-13.406, -3.825, 10.553], [-5.974, 1.275, 10.553], [-5.974, -3.825, 10.553], [-9.7, -3.831, 11.931], [-2.266, 1.27, 11.94], [-9.698, 1.273, 11.937], [-5.168, -6.376, 11.937], [-12.598, -6.371, 11.937], [-5.165, -1.272, 11.93], [-7.431, -5.104, 12.333], [-0.001, -0.002, 12.342], [-7.433, -0.0, 12.332], [-7.431, -2.553, 12.328], [-7.43, -7.656, 12.325], [-7.436, 2.554, 12.328], [-10.218, -1.282, 12.86], [-10.211, -6.381, 12.866], [-2.782, -1.274, 12.876], [-12.085, -3.828, 12.873], [-4.652, 1.283, 12.864], [-4.648, -3.823, 12.862], [-8.232, -1.285, 14.483], [-8.201, -6.401, 14.49], [-8.213, 3.81, 14.515], [-9.292, -3.832, 14.423], [-1.875, 1.26, 14.449], [-9.313, 1.26, 14.445], [-5.549, -6.363, 14.446], [-13.0, -6.37, 14.439], [-5.571, -1.271, 14.422], [-6.663, -8.913, 14.51], [-6.654, 1.294, 14.484], [-6.632, -3.826, 14.492], [-12.09, -3.825, 16.02], [-4.648, 1.271, 15.996], [-4.656, -3.825, 16.073], [-10.202, -1.286, 16.064], [-10.218, -6.385, 15.974], [-2.766, -1.292, 16.064], [-7.453, -5.1, 16.652], [0.01, -0.008, 16.714], [-7.417, -0.01, 16.621], [-7.436, -2.553, 16.641], [-7.448, -7.645, 16.718], [-7.409, 2.53, 16.705], [-5.173, -6.386, 16.94], [-12.562, -6.387, 16.926], [-5.15, -1.286, 16.893], [-9.73, -3.84, 16.892], [-2.288, 1.275, 16.941], [-9.682, 1.263, 16.938], [-12.33, -3.524, 19.018], [-15.633, -3.844, 19.51], [-17.261, -6.861, 19.082], [-11.088, -0.072, 19.109], [-17.661, -1.092, 18.973], [-19.313, -4.252, 19.01], [-20.629, -7.801, 19.252], [-14.408, -0.728, 19.479], [-13.935, -6.579, 19.507], [-22.609, -4.602, 19.485], [-16.465, 2.47, 19.312], [-11.962, -1.729, 21.904], [-15.341, -2.206, 22.279], [-16.62, -5.552, 22.128], [-17.865, -8.7, 21.935], [-17.288, 0.584, 21.919], [-18.61, -2.663, 21.938], [-19.961, -5.904, 21.9], [-13.86, 1.066, 22.199], [-20.592, 0.217, 22.122], [-21.913, -3.154, 22.288], [-23.395, -6.416, 22.23], [-13.433, -3.107, 24.907], [-16.811, -3.571, 24.907], [-18.162, -6.817, 24.907], [-12.082, 0.138, 24.907], [-18.838, -0.789, 24.907], [-20.189, -4.035, 24.907], [-21.54, -7.28, 24.907], [-15.46, -0.325, 24.907], [-14.784, -6.353, 24.907], [-23.567, -4.498, 24.907], [-17.486, 2.457, 24.907], [-11.856, -1.871, 27.666], [-15.234, -2.335, 27.666], [-16.586, -5.58, 27.666], [-17.937, -8.826, 27.666], [-17.261, 0.447, 27.666], [-18.613, -2.798, 27.666], [-19.964, -6.044, 27.666], [-13.883, 0.911, 27.666], [-20.639, -0.016, 27.666], [-21.991, -3.262, 27.666], [-23.342, -6.508, 27.666]]}, "work_of_adhesion_is_capped": "The calculated work to part is larger than the metal's own work of cohesion, so the work of adhesion is the latter. The work to part is the interface's, and a margin of under about 0.1 J/m² doesn't settle which would break first.", "run_times": ["search of a film's placings with PET-MAD (140 atoms): 77 s on 16 vCPUs (AMD EPYC).", "r²SCAN+rVV10 relaxation of a slab, 5 runs (44 to 140 atoms): 52 to 392 s each on 16 vCPUs (AMD EPYC, Intel Xeon)."]}